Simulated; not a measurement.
{"formula": "La3RuAg", "space_group": "P-1", "property": "orbital make-up of the electronic states", "method": {"name": "r²SCAN, with Löwdin's projections of the states", "program": "our DFT code", "known_error": "In our tests on 61 crystals, our DFT code and VASP agreed within 0.05 eV on a centre and 1 point on a share nine times in ten, but another choice of orbitals often changes a share by 10 to 60% of itself, and typically moves a centre by 0.1 eV, or by 0.3 for an early metal's d and 0.7 for a metal's p."}, "notes": ["Our DFT code projects the states on free atoms' orbitals, made orthogonal by Löwdin's method, and our own script averages over energy, so counts and shares are approximate.", "A shell's centre is the mean energy of the middle 80% of its filled states, over all its element's atoms, and its marks are the means around their 10% and 90% points. Its count includes its share of the bonds, so a formally empty shell has one too.", "Energies are from the Fermi level, and states are counted down to −12 eV, or −17 for La 5d. A shell may have gaps between its marks, so its centre is a mean and needn't be a level. Weight in a distant band can pull a mark far out, and the centre too.", "Densities of states are of both spins, and are converged to about 5%, except beside narrow peaks and in dips. Those at the Fermi level are averaged over about 0.1 eV, so beside a steep edge they take in its tail.", "The rest of the states lies in shells that aren't named, such as most elements' outer s, or in no orbital, as between the atoms. Most metals' empty p shells aren't projected on, so their neighbours' counts and shares take in part of that weight.", "The d shell of La is wide enough to take in part of the neighbours' states, so its weight in the filled states and at the Fermi level can be too high.", "The f shell of La is empty in the free atom, so its count is mixed in from other states, and its weight in the filled states and at the Fermi level depends much on the projection."], "caution": "The crystal's structure or ground state is in some doubt; see the notes after the results.", "values": {"filled_shells": {"La 5d": {"electrons_per_atom": 2.2, "centre_eV": -1.62, "lower_mark_eV": -3.4, "upper_mark_eV": -0.2}, "La 4f": {"electrons_per_atom": 0.2, "centre_eV": -1.64, "lower_mark_eV": -3.1, "upper_mark_eV": -0.3}, "Ru 4d": {"electrons_per_atom": 7.3, "centre_eV": -2.18, "lower_mark_eV": -3.0, "upper_mark_eV": -1.2}, "Ag 4d": {"electrons_per_atom": 9.8, "centre_eV": -4.89, "lower_mark_eV": -5.3, "upper_mark_eV": -4.5}}, "states_at_the_fermi_level_per_eV_per_atom": 0.76, "mean_states_per_eV_per_atom_in_ranges_from_the_fermi_level": {"−1.5 to 0 eV": 0.77, "−0.3 to 0 eV": 0.8, "0 to 0.3 eV": 0.85, "0 to 1.5 eV": 1.1}, "shares_at_the_fermi_level_percent": {"La 5d": 67, "Ru 4d": 6, "La 4f": 6, "Ag 4d": 1, "the rest": 19}, "states_at_the_fermi_level_per_eV_per_atom_of_its_element": {"La 5d": 0.86, "La 4f": 0.072, "Ru 4d": 0.24, "Ag 4d": 0.045}}, "structure": {"cell": {"a": 5.935, "b": 6.851, "c": 8.642, "alpha": 66.49, "beta": 76.38, "gamma": 65.73}, "sites": [["La", "2i", 0.0581, 0.1511, 0.1264], ["La", "2i", 0.3522, 0.1941, 0.676], ["La", "2i", 0.3949, 0.4638, 0.2284], ["Ru", "2i", 0.4148, 0.8492, 0.9602], ["Ag", "2i", 0.105, 0.763, 0.515]], "relaxed_in": "r²SCAN", "starting_structure": "a calculated one from the Alexandria database"}, "ground_state": {"method": "r²SCAN", "program": "our DFT code", "energy_above_hull_meV_per_atom": 39, "magnetic_order": "none"}, "notes_on_the_results": {"notes": ["Within 1.5 eV of the Fermi level the density of states, per eV and atom and averaged over about 0.1 eV, is highest (1.51) at the upper end of that range. Within 1.5 eV of the Fermi level it is lowest (0.60) at −1.30 eV.", "The remaining notes are on the crystal's structure and ground state.", "The crystal lies 39 meV per atom above another structure of this formula, one from Alexandria in space group Pnma."]}, "run_times": {"this_property": ["Our DFT code, r²SCAN single point with density of states (10 atoms, 210 k-points, 1,296-point k-mesh for the density of states): 1.8 min on 16 vCPUs (AMD EPYC)."]}}